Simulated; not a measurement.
{"material": "amorphous Si₃₃Se₅₇Te₁₀", "family": "infrared chalcogenide glasses", "design": {"base": "Se", "second": "Si", "second_percent": 33, "third": "Te", "third_percent": 10, "fourth": null, "fourth_percent": 0}, "nominal_atomic_percent": {"Se": 57.0, "Si": 33.0, "Te": 10.0}, "method": "One cell of this glass, which learned potentials quenched from the melt and DFT then relaxed. One cell's values scatter about the glass's. The melts were cooled under a load, which was chosen to bring six trial glasses near their measured densities. So fast a quench leaves more disorder than a real glass has, and the composition may really crystallise or unmix. VASP then calculated the cells in r²SCAN+rVV10 at one k-point, without spin. A cell counts as relaxed if no force is over 0.15 eV/Å. A learned potential proposes how the ions follow a strain or a field, and directions in which it slides are pinned. That can leave one cell's modulus a fifth too high. The moduli are Voigt's averages, an upper bound. Neighbours are counted within 0.4 Å of the sum of their covalent radii but not across four-membered rings, and their means are over the atoms. The mean bond length averages each kind of bond's median. The formation energy is from the elements' crystals and molecules, whose runs had their own cutoff and k-meshes, with no correction. The electrons' responses are plain r²SCAN's. The spectrum is of independent electrons on a finer mesh, with the empty bands raised by HSE06's shift. Tauc's line is fitted where α is 100,000 to 400,000 per cm. The index is at 1550 nm, from that spectrum alone. The index leaves out the defects' absorption, below the Tauc gap or under 0.25 eV in r²SCAN. A nearly gapless cell's index can be a fifth from the others'.", "check_against_measurements": {"summary": "Against measurements on chalcogenide films and glasses, this method's mean error, and its root-mean-square error in a change, were: density 3% low and 4% (32 cases, and 1 with no value); Young's modulus 14% low and 20% (32 cases); index 7% high and 11% (18 cases); dielectric constant κ 4% high and 24% (8 cases, and 2 with no value); Tauc gap 22% low and 29% (27 cases). Over amorphous materials of all sorts, they were 1% high and 2% for 50 bond lengths, and 1% high and 13% for 53 coordination numbers. Between like materials the Tauc gap did no better than predicting no change. There were too few cases to judge dielectric constant κ. No formation energy or thermal conductivity was compared.", "properties": {"density": {"bar": "met", "least_change_taken_as_resolved": "10%"}, "Young's modulus": {"bar": "missed, with an error in a change of 20%, against a bar of 13% and 44% for predicting no change", "least_change_taken_as_resolved": "22%"}, "refractive index": {"bar": "missed, with an error in a change of 11%, against a bar of 3.5% and 22% for predicting no change", "least_change_taken_as_resolved": "13%"}, "mean bond length": {"bar": "missed, with an error in a change of 2.7% among films, against a bar of 2% and 22% for predicting no change", "least_change_taken_as_resolved": "4%"}, "mean coordination number": {"bar": "missed, with an error in a change of 13% (15% among films), against a bar of 10% and 69% for predicting no change", "least_change_taken_as_resolved": "17%"}}, "failed": {"Tauc gap, between like materials": "an error in a change of 29%, against a bar of 9% and 24% for predicting no change"}}, "atoms_in_the_cell": {"Se": 57, "Si": 33, "Te": 10}, "density_g_per_cm3": 3.348, "youngs_modulus_gpa": 15.407, "mean_coordination": 2.66, "mean_bond_length_angstrom": 2.327, "formation_energy_ev_per_atom": -0.347, "static_dielectric_constant": 5.906, "refractive_index": 2.155, "tauc_gap_ev": 2.382, "bulk_modulus_gpa": 10.929, "shear_modulus_gpa": 6.09, "electronic_dielectric_constant": 4.622, "hse06_gap_between_levels_at_gamma_ev": 2.287, "failures": [], "structure_from_the_learned_potential": {"cubic_cell_side_angstrom": 14.839, "positions_angstrom": {"Se": [[4.234, 3.85, 12.909], [10.162, 1.209, 2.968], [6.074, 1.176, 7.804], [4.787, 4.414, 6.207], [6.147, 9.264, 12.007], [3.953, 3.773, 9.675], [7.421, 4.678, 8.439], [13.635, 1.542, 10.612], [14.105, 4.195, 8.301], [13.24, 14.578, 13.993], [10.619, 2.468, 8.414], [5.083, 6.158, 3.016], [5.555, 10.56, 8.425], [14.361, 9.759, 8.121], [12.594, 12.056, 5.998], [13.007, 12.764, 2.293], [11.829, 3.691, 5.005], [0.833, 13.662, 4.385], [12.768, 3.36, 13.859], [6.374, 11.455, 4.943], [1.36, 12.999, 12.225], [7.937, 9.055, 2.905], [1.545, 14.11, 1.002], [8.351, 8.052, 9.172], [14.671, 9.91, 4.266], [3.824, 7.37, 14.439], [8.787, 14.435, 0.054], [1.658, 10.58, 0.284], [1.958, 6.229, 7.243], [7.4, 11.741, 9.247], [4.642, 7.232, 9.077], [11.604, 7.046, 7.977], [8.179, 3.29, 5.215], [11.406, 13.902, 8.777], [10.244, 4.774, 11.39], [14.251, 6.57, 5.146], [4.17, 0.461, 10.892], [6.848, 0.132, 3.399], [9.113, 14.521, 6.206], [1.44, 5.945, 10.942], [13.037, 7.844, 11.122], [10.682, 7.198, 4.344], [6.409, 7.728, 5.967], [7.3, 2.107, 11.209], [13.018, 0.528, 6.05], [6.112, 11.992, 1.239], [1.572, 9.604, 11.459], [6.648, 5.829, 11.984], [13.717, 1.616, 2.354], [1.727, 7.659, 2.405], [9.215, 10.647, 14.619], [6.822, 12.886, 12.557], [1.386, 1.74, 13.025], [10.465, 0.872, 11.957], [0.051, 7.266, 14.071], [9.792, 8.09, 12.259], [9.507, 12.312, 3.001]], "Si": [[8.138, 4.08, 12.016], [10.972, 0.606, 7.137], [0.341, 7.716, 11.874], [8.533, 1.152, 4.561], [7.724, 7.746, 11.347], [4.594, 3.371, 0.314], [9.565, 10.384, 12.375], [0.323, 4.874, 6.404], [7.462, 11.291, 2.944], [7.483, 11.023, 11.439], [8.786, 14.355, 2.306], [0.668, 10.975, 13.075], [5.44, 2.064, 9.842], [0.672, 14.554, 13.774], [14.001, 12.092, 4.228], [12.415, 5.72, 4.107], [7.781, 12.415, 14.567], [10.77, 4.435, 13.622], [13.572, 7.767, 8.896], [7.556, 9.487, 5.112], [12.566, 1.442, 12.615], [1.833, 8.3, 0.222], [11.511, 1.014, 9.942], [13.543, 2.224, 4.584], [13.286, 9.873, 6.098], [11.359, 8.438, 6.159], [5.193, 5.144, 8.341], [6.619, 3.204, 6.878], [14.636, 14.349, 2.461], [3.7, 1.629, 12.843], [3.347, 6.285, 1.594], [6.351, 8.413, 8.144], [0.399, 6.086, 8.917]], "Te": [[13.086, 10.732, 13.753], [9.565, 10.204, 6.437], [8.688, 3.171, 14.308], [4.931, 0.881, 0.062], [2.44, 3.951, 1.446], [11.06, 6.518, 0.222], [1.074, 2.962, 5.033], [13.197, 5.65, 1.733], [6.512, 4.798, 1.33], [11.609, 11.609, 11.572]]}}, "structure_relaxed_by_dft": {"cubic_cell_side_angstrom": 14.926, "positions_angstrom": {"Se": [[4.254, 3.859, 13.019], [10.254, 1.189, 3.02], [6.134, 1.225, 7.883], [4.896, 4.468, 6.249], [6.204, 9.329, 12.033], [4.0, 3.85, 9.745], [7.498, 4.72, 8.514], [13.651, 1.643, 10.731], [14.179, 4.222, 8.394], [13.289, 14.657, 14.04], [10.689, 2.489, 8.449], [5.104, 6.283, 2.994], [5.721, 10.623, 8.442], [14.435, 9.776, 8.105], [12.649, 12.118, 6.055], [13.005, 12.859, 2.299], [11.896, 3.703, 5.011], [0.784, 13.681, 4.364], [12.729, 3.313, 14.06], [6.448, 11.479, 4.952], [1.36, 13.076, 12.3], [8.041, 9.108, 2.917], [1.472, 14.116, 0.97], [8.45, 8.074, 9.229], [14.596, 9.95, 4.203], [3.789, 7.411, 14.495], [8.843, 14.546, 0.076], [1.602, 10.614, 0.259], [1.984, 6.174, 7.299], [7.561, 11.769, 9.318], [4.707, 7.299, 9.078], [11.699, 7.058, 8.019], [8.232, 3.268, 5.255], [11.506, 14.019, 8.856], [10.289, 4.819, 11.508], [14.358, 6.559, 5.174], [4.211, 0.519, 10.953], [6.934, 0.119, 3.435], [9.171, 14.602, 6.278], [1.496, 6.067, 10.973], [13.121, 7.905, 11.147], [10.763, 7.192, 4.399], [6.503, 7.75, 5.987], [7.338, 2.173, 11.267], [13.055, 0.506, 6.062], [6.214, 12.052, 1.241], [1.57, 9.663, 11.543], [6.674, 5.893, 12.038], [13.836, 1.618, 2.375], [1.712, 7.722, 2.39], [9.36, 10.76, 14.7], [6.887, 12.943, 12.654], [1.395, 1.735, 13.09], [10.474, 0.883, 12.015], [0.007, 7.296, 14.126], [9.828, 8.125, 12.383], [9.586, 12.38, 3.007]], "Si": [[8.157, 4.146, 12.087], [11.039, 0.604, 7.194], [0.325, 7.783, 11.937], [8.614, 1.129, 4.614], [7.788, 7.798, 11.403], [4.583, 3.403, 0.346], [9.639, 10.429, 12.45], [0.3, 4.867, 6.477], [7.548, 11.345, 2.952], [7.566, 11.083, 11.528], [8.869, 14.433, 2.329], [0.654, 11.052, 13.132], [5.478, 2.136, 9.913], [0.641, 14.637, 13.832], [13.991, 12.156, 4.23], [12.512, 5.734, 4.133], [7.887, 12.5, 14.656], [10.792, 4.472, 13.749], [13.673, 7.792, 8.928], [7.634, 9.514, 5.127], [12.563, 1.458, 12.718], [1.79, 8.332, 0.195], [11.556, 1.055, 10.018], [13.588, 2.208, 4.605], [13.314, 9.918, 6.111], [11.443, 8.439, 6.208], [5.262, 5.194, 8.393], [6.706, 3.241, 6.951], [14.677, 14.405, 2.456], [3.713, 1.641, 12.927], [3.361, 6.364, 1.591], [6.464, 8.445, 8.172], [0.409, 6.123, 8.973]], "Te": [[13.17, 10.85, 13.809], [9.646, 10.22, 6.452], [8.671, 3.227, 14.385], [4.92, 0.897, 0.091], [2.445, 4.017, 1.481], [11.138, 6.556, 0.253], [1.024, 2.939, 5.107], [13.305, 5.756, 1.765], [6.496, 4.863, 1.301], [11.68, 11.622, 11.584]]}}, "run_times": ["melt and quench on a learned NEP in LAMMPS, and an anneal on PET-MAD-S 1.6, 6 runs (100 atoms): 914 to 1,064 s each on 4 vCPUs (AMD EPYC).", "r²SCAN+rVV10 relaxation in VASP, 6 runs (100 atoms): 555 to 4,322 s each on 16 vCPUs (AMD EPYC, Intel Xeon).", "r²SCAN response to a field in VASP, 4 runs (100 atoms): 977 to 2,390 s each on 16 vCPUs (AMD EPYC, Intel Xeon).", "r²SCAN+rVV10 force constants in VASP, 4 runs (100 atoms): 809 to 1,067 s each on 16 vCPUs (AMD EPYC, Intel Xeon).", "r²SCAN+rVV10 elastic constants in VASP, 6 runs (100 atoms): 781 to 2,957 s each on 16 vCPUs (AMD EPYC, Intel Xeon).", "HSE06 levels in VASP, 4 runs (100 atoms): 199 to 260 s each on 16 vCPUs (AMD EPYC).", "r²SCAN optical spectrum in VASP, 4 runs (100 atoms): 699 to 970 s each on 16 vCPUs (AMD EPYC)."]}